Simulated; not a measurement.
{"formula": "Ru2VIn", "space_group": "P4/mmm", "property": "electric field gradients and quadrupole couplings", "method": {"name": "r²SCAN", "program": "dft", "known_error": "In our tests on 74 crystals, 83 quadrupole couplings of various elements lay typically 10% from the measured ones, and within 25% four times in five, though small ones can be far off."}, "notes": ["The gradients are for atoms at rest. Vzz is the tensor's principal value of largest size. A coupling is the size of eQVzz/h, for the isotope's tabulated quadrupole moment Q (Stone, IAEA, INDC(NDS)-0833, 2021).", "Spin–orbit coupling is left out, which can move the gradients at and beside In. In our tests it moved some heavy elements' by next to nothing, and Bi's in Bi₂Se₃ by over half."], "caution": "Some of these results are doubtful; see the notes after them.", "structure": {"cell": {"a": 3.056, "c": 6.37}, "sites": [["Ru", "2g", 0, 0, 0.2211], ["V", "1c", 0.5, 0.5, 0], ["In", "1d", 0.5, 0.5, 0.5]], "relaxed_in": "r²SCAN", "starting_structure": "a calculated one from the Open Quantum Materials Database"}, "values": {"sites": {"Ru": {"Vzz_1e21_V_per_m2": -0.51, "asymmetry": 0.0, "isotope": "101Ru", "quadrupole_coupling_size_MHz": 5.67, "highest_NQR_line_MHz": 1.7}, "V": {"Vzz_1e21_V_per_m2": 1.31, "asymmetry": 0.0, "isotope": "51V", "quadrupole_coupling_size_MHz": 1.65, "highest_NQR_line_MHz": 0.354}, "In": {"Vzz_1e21_V_per_m2": -2.86, "asymmetry": 0.0, "Vzz_axis": "along c", "isotope": "115In", "quadrupole_coupling_size_MHz": 53.3, "highest_NQR_line_MHz": 8.89}}}, "ground_state": {"method": "r²SCAN", "program": "dft", "energy_above_hull_meV_per_atom": 0, "magnetic_order": "none"}, "notes_on_the_results": {"notes": ["By Löwdin's projections, In's p orbital along the axis of Vzz holds 0.84 electrons, and the two across it 0.74 each on average. These counts move charge from anions to cations, so they compare only between sites with like neighbours, and to about 0.03 electron. In our tests an imbalance of under 0.2 electron followed the gradient poorly.", "At Ru and V, a coarser mesh of k-points may change the gradient by up to a quarter, or by 0.04 × 10²¹ V/m² where it is small."]}, "run_times": {"this_property": ["r²SCAN single point with electric field gradients (4 atoms, 16,224 k-points): 12 s on 16 vCPUs (AMD EPYC).", "r²SCAN single point with electric field gradients (4 atoms, 6,498 k-points): 25 s on 4 vCPUs (AMD EPYC).", "r²SCAN single point (4 atoms, 3,388 k-points): 24 s on 4 vCPUs (AMD EPYC).", "Together these used 6.5 vCPU-minutes."]}}